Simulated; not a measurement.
{"material": "amorphous Co₆₅Fe₂₅B₁₀", "nominal_atomic_percent": {"B": 10.0, "Co": 65.0, "Fe": 25.0}, "how_its_cells_were_made": "The learned potential PET-OMat-S 1.0 cooled 4 melts of about 100 atoms (starting temperature 2500 to 2800 K) at 70 to 680 K/ps, with its pressure corrected to DFT's, to 45% of their starting temperature, and then to 300 K in a few ps. VASP, in r²SCAN at one k-point, with collinear spin from a ferromagnetic start, then relaxed each glass's atoms and volume at 0 K. So fast a quench leaves more disorder than a real glass has, and the composition may really crystallise or unmix.", "cell": "Number 2 of 4. One cell's values scatter about the glass's.", "atoms_in_the_cell": {"B": 10, "Co": 66, "Fe": 25}, "structure": {"method": "A learned potential's quench, relaxed in r²SCAN by VASP.", "cubic_cell_side_angstrom": 10.242, "positions_angstrom": {"B": [[1.98, 0.81, 7.2], [5.48, 4.44, 10.05], [6.07, 7.79, 5.23], [2.54, 5.44, 9.32], [2.1, 2.17, 5.96], [4.73, 7.54, 0.51], [6.48, 6.85, 8.38], [0.56, 0.79, 0.19], [2.99, 3.49, 6.68], [7.26, 4.05, 6.42]], "Co": [[7.64, 0.86, 8.15], [3.87, 2.06, 10.13], [2.8, 5.65, 2.75], [5.28, 0.57, 8.65], [0.8, 5.76, 8.26], [8.65, 2.4, 6.12], [1.83, 1.59, 3.91], [3.74, 0.31, 3.54], [4.1, 8.5, 5.14], [9.45, 8.15, 3.11], [3.98, 2.44, 4.98], [5.03, 6.95, 3.42], [1.53, 3.64, 2.5], [2.35, 4.14, 4.75], [4.98, 6.99, 6.93], [6.02, 8.66, 1.43], [4.95, 0.57, 5.76], [0.99, 7.42, 1.89], [5.06, 5.7, 1.5], [7.52, 7.12, 6.72], [3.52, 8.56, 2.28], [0.42, 1.08, 5.99], [9.8, 7.53, 7.37], [6.52, 4.88, 8.14], [8.56, 6.09, 8.98], [5.21, 0.73, 1.35], [7.88, 8.75, 4.84], [7.19, 0.05, 0.1], [5.47, 3.3, 1.49], [0.16, 3.06, 4.43], [2.33, 9.98, 5.41], [7.29, 7.26, 2.93], [5.44, 8.42, 9.02], [1.02, 9.36, 7.65], [0.62, 3.61, 6.78], [6.68, 6.57, 0.13], [4.4, 3.75, 8.51], [1.95, 7.45, 4.09], [0.06, 1.6, 2.27], [9.41, 3.75, 1.89], [5.75, 1.62, 3.41], [6.11, 2.39, 7.08], [8.31, 8.18, 0.79], [2.21, 0.75, 9.18], [9.86, 9.76, 1.44], [7.8, 8.44, 8.72], [3.65, 1.78, 7.42], [0.34, 5.55, 3.35], [6.46, 3.18, 4.85], [7.22, 0.74, 5.24], [3.66, 6.12, 5.09], [8.99, 1.86, 10.21], [8.93, 5.08, 6.86], [4.86, 4.35, 6.26], [9.51, 0.3, 4.13], [8.22, 3.18, 8.22], [3.34, 4.3, 0.58], [0.07, 7.51, 9.8], [6.25, 9.21, 6.78], [2.26, 7.66, 6.45], [2.08, 3.48, 8.68], [6.34, 2.49, 9.57], [0.27, 8.65, 5.35], [7.36, 2.05, 1.53], [7.02, 4.87, 2.75], [3.56, 2.62, 2.52]], "Fe": [[7.72, 10.11, 2.58], [1.24, 2.69, 0.41], [1.02, 5.26, 0.71], [2.62, 7.59, 8.7], [1.59, 9.09, 0.3], [8.24, 2.25, 3.59], [2.87, 6.82, 0.68], [9.06, 6.71, 4.91], [7.6, 4.26, 0.34], [6.46, 5.72, 5.1], [0.88, 5.82, 5.73], [0.1, 1.67, 8.25], [4.76, 4.37, 3.63], [8.6, 4.47, 4.48], [4.54, 6.1, 9.2], [1.33, 9.54, 3.19], [9.87, 4.09, 9.43], [3.7, 9.44, 7.47], [9.56, 9.78, 9.25], [3.91, 9.53, 0.04], [5.78, 9.36, 3.77], [2.91, 5.43, 7.25], [8.9, 9.82, 6.72], [2.44, 0.79, 1.51], [8.96, 6.04, 1.57]]}}, "density": {"method": "The volume that VASP's r²SCAN gave after the learned potential's quench.", "known_error": "Against 31 measured amorphous metals it was 3% high on average, and its root-mean-square error in a change was 9%.", "g_per_cm3": 8.34}}